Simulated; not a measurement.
{"formula": "Sr5Sn3", "space_group": "I4/mcm", "property": "orbital make-up of the electronic states", "method": {"name": "r²SCAN, with Löwdin's projections of the states", "program": "our DFT code", "known_error": "In our tests on 61 crystals, our DFT code and VASP agreed within 0.05 eV on a centre and 1 point on a share nine times in ten, but another choice of orbitals often changes a share by 10 to 60% of itself, and typically moves a centre by 0.1 eV, or by 0.3 for an early metal's d and 0.7 for a metal's p."}, "notes": ["Our DFT code projects the states on free atoms' orbitals, made orthogonal by Löwdin's method, and our own script averages over energy, so counts and shares are approximate.", "A shell's centre is the mean energy of the middle 80% of its filled states, over all its element's atoms, and its marks are the means around their 10% and 90% points. Its count includes its share of the bonds, so a formally empty shell has one too.", "Energies are from the Fermi level, and states are counted down to −17 eV. A shell may have gaps between its marks, so its centre is a mean and needn't be a level. Weight in a distant band can pull a mark far out, and the centre too.", "Densities of states are of both spins, and are converged to about 5%, except beside narrow peaks and in dips. Those at the Fermi level are averaged over about 0.1 eV, so beside a steep edge they take in its tail.", "The rest of the states lies in shells that aren't named, such as most elements' outer s, or in no orbital, as between the atoms. Most metals' empty p shells aren't projected on, so their neighbours' counts and shares take in part of that weight.", "The empty d shell of Sr is projected on for the shares, and not for the counts.", "The d shell of Sr is wide enough to take in part of the neighbours' states, so its weight at the Fermi level can be too high.", "These states are calculated without spin–orbit coupling, which would split Sn 5p."], "caution": "Some of these results are doubtful; see the notes after them.", "structure": {"cell": {"a": 8.608, "c": 16.438}, "sites": [["Sr", "4c", 0, 0, 0], ["Sr", "16l", 0.1787, 0.6787, 0.1401], ["Sn", "4a", 0, 0, 0.25], ["Sn", "8h", 0.3803, 0.8803, 0]], "relaxed_in": "r²SCAN", "starting_structure": "a measured one from the Crystallography Open Database"}, "values": {"filled_shells": {"Sn 5s": {"electrons_per_atom": 1.7, "centre_eV": -6.5, "lower_mark_eV": -7.7, "upper_mark_eV": -4.8}, "Sn 5p": {"electrons_per_atom": 4.2, "centre_eV": -1.08, "lower_mark_eV": -2.4, "upper_mark_eV": -0.2}}, "states_at_the_fermi_level_per_eV_per_atom": 0.17, "mean_states_per_eV_per_atom_in_ranges_from_the_fermi_level": {"−1.5 to 0 eV": 0.91, "−0.3 to 0 eV": 1.0, "0 to 0.3 eV": 0.12, "0 to 1.5 eV": 0.37}, "shares_at_the_fermi_level_percent": {"Sn 5p": 54, "Sr 4d": 41, "the rest": 5}, "states_at_the_fermi_level_per_eV_per_atom_of_its_element": {"Sr 4d": 0.11, "Sn 5s": 0.002, "Sn 5p": 0.25}}, "ground_state": {"method": "r²SCAN", "program": "our DFT code", "energy_above_hull_meV_per_atom": 4, "magnetic_order": "none"}, "notes_on_the_results": {"notes": ["Averaged over about 0.1 eV, the curve that gives the ranges' means has 0.363 at its own Fermi level, so the figures at the Fermi level depend much on how the states are smeared and sampled.", "Within 1.5 eV of the Fermi level the density of states, per eV and atom and averaged over about 0.1 eV, is highest (1.35) at −0.70 eV. It stays above half of that from −1.28 to −0.03 eV. Within 1.5 eV of the Fermi level it is lowest (0.11) at +0.10 eV.", "The remaining notes are on the crystal's structure and ground state.", "The ground state's bands, in r²SCAN, touch or overlap only slightly, and that functional can close a real gap.", "Spin–orbit coupling takes the ground state's density of states at the Fermi level from 0.17 to 0.12 per eV per atom."]}, "run_times": {"this_property": ["Our DFT code, r²SCAN single point with density of states, 2 runs (16 atoms, 5×5×5 k-mesh, 9×9×9 k-mesh for the density of states): 42 s each on 16 vCPUs (AMD EPYC).", "Of these, the runs added for the analysis of the shells (methods run: r²SCAN) used 11 vCPU-minutes.", "Of these, the runs added for the analysis of the Fermi level (methods run: r²SCAN) used 11 vCPU-minutes.", "A calculation may also rest on runs that weren't added for it."]}}